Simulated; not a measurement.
{"formula": "Zr3Ge", "space_group": "P4_2/n", "property": "pair of antisites", "of": {"defect": "Ge and Zr on each other's sites", "charge": 0}, "method": {"name": "r²SCAN supercell, relaxed in a fixed cell", "program": "dft", "known_error": "It wasn't checked against measurement; in seven tests a larger cell changed it by up to 0.34 eV, and may change it by more where the two atoms aren't neighbours or leave their sites."}, "notes": ["Two nearby atoms of unlike elements, from among Ge and Zr, were exchanged in a supercell of 64 atoms that repeats every 11.0 Å, and all atoms were relaxed in the fixed cell.", "An element's sites are numbered in the order in which the structure lists them."], "values": {"energy_to_exchange_two_nearby_atoms_eV": 3.03}, "structure": {"origin_choice": 2, "cell": {"a": 11.108, "c": 5.475}, "sites": [["Zr", "8g", 0.0342, 0.5701, 0.2425], ["Zr", "8g", 0.1106, 0.2229, 0.0287], ["Zr", "8g", 0.1434, 0.6682, 0.7174], ["Ge", "8g", 0.0454, 0.2083, 0.5371]], "relaxed_in": "r²SCAN", "starting_structure": "a calculated one from the Materials Project"}, "ground_state": {"method": "r²SCAN", "program": "dft", "energy_above_hull_meV_per_atom": 8, "magnetic_order": "none"}, "notes_on_the_results": {"notes": ["The cheapest pair is Ge–Zr3 (2.82 Å), whose exchange takes 3.03 eV.", "The mean distance to the atoms that were nearest to each site goes from 2.85 to 3.01 Å with Zr on Ge's site (8 Zr and 1 Ge, which end at 2.71 to 3.47 Å) and from 2.94 to 2.87 Å with Ge on Zr3's site (3 Zr and 1 Ge, which end at 2.68 to 3.26 Å). The distances that shorten by 0.4 Å or more, to under 3.6 Å, are 2 Ge–Zr from 3.39 to 2.82 Å and 1 Ge–Zr from 3.46 to 2.89 Å. Besides, 1 Ge and 1 Zr move by 0.7 to 0.8 Å.", "A learned potential (PET-OMat) gave DFT its first guesses, and found no other low minimum by pushing the atoms around this pair, leaving aside any in which it goes back. Also relaxed: Ge–Zr3 (2.87 Å), 0.08 eV higher; Ge–Zr1 (2.78 Å), 0.42 eV higher; Ge–Zr1 (2.93 Å), 0.48 eV higher; Ge–Zr1 (2.88 Å), 0.55 eV higher. Part of that comparison is only on the relaxation's coarser k-points. Further pairs were relaxed only with that potential, which puts Ge–Zr2 (2.79 Å), Ge–Zr2 (2.82 Å), Ge–Zr2 (2.84 Å) and Ge–Zr2 (2.88 Å) higher, though it can misrank them."]}, "run_times": {"this_property": ["The learned potential PET-OMat, relaxations of a supercell with an antisite pair (64 atoms, 9 defect positions): 31 s on 16 vCPUs (Intel Xeon).", "r²SCAN relaxation in a fixed cell, 6 runs (64 atoms, 3×3×3 k-mesh): from 2.3 min (5 steps) to 4.4 min (7 steps) on 16 vCPUs (AMD EPYC), summing to 21 min.", "r²SCAN single point, 12 runs (64 atoms): from 4.2 min (108 k-points) to 22 min (3×3×3 k-mesh, spin-polarised) on 16 vCPUs (AMD EPYC), summing to 2.4 h.", "r²SCAN single point, 2 runs (32 atoms): 36 s (54 k-points) and 95 s (216 k-points) on 4 vCPUs (Intel Xeon).", "Together these used 45 vCPU-hours.", "Its runs, timed or not, include those on the perfect crystal."]}}